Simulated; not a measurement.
{"formula": "C12H18Br6", "space_group": "P-1", "property": "orbital make-up of the electronic states", "method": {"name": "r²SCAN+rVV10, with Löwdin's projections of the states", "program": "our DFT code", "known_error": "In our tests on 61 crystals, our DFT code and VASP agreed within 0.05 eV on a centre and 1 point on a share nine times in ten, but another choice of orbitals often changes a share by 10 to 60% of itself, and typically moves a centre by 0.1 eV, or by 0.3 for an early metal's d and 0.7 for a metal's p."}, "notes": ["Our DFT code projects the states on free atoms' orbitals, made orthogonal by Löwdin's method, and our own script averages over energy, so counts and shares are approximate.", "A shell's centre is the mean energy of the middle 80% of its filled states, over all its element's atoms, and its marks are the means around their 10% and 90% points. Its count includes its share of the bonds, so a formally empty shell has one too.", "Energies are from the valence-band top, and states are counted down to −12 eV, or −17 for C 2p and Br 4p. A shell may have gaps between its marks, so its centre is a mean and needn't be a level. Weight in a distant band can pull a mark far out, and the centre too.", "The shares of the highest filled and the lowest empty state are means over any states that are degenerate with them. Those within 0.3 eV can differ, since a flatter band nearby can outweigh that state.", "The rest of the states lies in shells that aren't named, such as most elements' outer s, or in no orbital, as between the atoms.", "These states are calculated without spin–orbit coupling, which would split Br 4p.", "The remaining notes are on the crystal's structure and ground state.", "In a crystal of molecules, the gap in r²SCAN+rVV10 was typically 35 to 45% narrower than by G₀W₀ in our tests."], "structure": {"cell": {"a": 9.049, "b": 10.493, "c": 10.688, "alpha": 116.58, "beta": 96.9, "gamma": 104.33}, "sites": [["C", "2i", 0.1213, 0.337, 0.3173], ["C", "2i", 0.1783, 0.4292, 0.244], ["C", "2i", 0.1806, 0.1037, 0.4193], ["C", "2i", 0.1899, 0.2669, 0.5148], ["C", "2i", 0.2222, 0.1202, 0.018], ["C", "2i", 0.2397, 0.3678, 0.4494], ["C", "2i", 0.264, 0.9575, 0.1299], ["C", "2i", 0.2898, 0.2754, 0.031], ["C", "2i", 0.3187, 0.4086, 0.1816], ["C", "2i", 0.3325, 0.0992, 0.1212], ["C", "2i", 0.3453, 0.0917, 0.407], ["C", "2i", 0.3447, 0.9602, 0.2644], ["H", "2i", 0.0164, 0.3602, 0.3491], ["H", "2i", 0.0815, 0.2151, 0.2411], ["H", "2i", 0.0789, 0.4059, 0.1587], ["H", "2i", 0.0981, 0.0564, 0.3137], ["H", "2i", 0.1056, 0.1065, 0.039], ["H", "2i", 0.1284, 0.0367, 0.467], ["H", "2i", 0.1388, 0.9346, 0.127], ["H", "2i", 0.2105, 0.5483, 0.3252], ["H", "2i", 0.2051, 0.0333, 0.9061], ["H", "2i", 0.2679, 0.3157, 0.6227], ["H", "2i", 0.2946, 0.8508, 0.2577], ["H", "2i", 0.3535, 0.3621, 0.4277], ["H", "2i", 0.361, 0.1942, 0.2312], ["H", "2i", 0.3973, 0.078, 0.4958], ["H", "2i", 0.4106, 0.4042, 0.2543], ["H", "2i", 0.3998, 0.2852, -0.0018], ["H", "2i", 0.4265, 0.1964, 0.4217], ["H", "2i", 0.4453, 0.1032, 0.0934], ["Br", "2i", 0.0203, 0.7358, 0.4487], ["Br", "2i", 0.146, 0.2828, 0.8811], ["Br", "2i", 0.2555, 0.7759, 0.9521], ["Br", "2i", 0.3013, 0.5837, 0.6022], ["Br", "2i", 0.4317, 0.5992, 0.1861], ["Br", "2i", 0.4294, 0.0189, 0.7286]], "relaxed_in": "r²SCAN+rVV10", "starting_structure": "a measured one from the Crystallography Open Database"}, "values": {"filled_shells": {"C 2p": {"electrons_per_atom": 3.1, "centre_eV": null, "lower_mark_eV": null, "upper_mark_eV": -1.9}, "H 1s": {"electrons_per_atom": 0.7, "centre_eV": -4.77, "lower_mark_eV": -9.7, "upper_mark_eV": -1.8}, "Br 4p": {"electrons_per_atom": 5.2, "centre_eV": -1.19, "lower_mark_eV": -4.3, "upper_mark_eV": -0.2}}, "shares_within_0.3_eV_of_the_valence_band_top_percent": {"Br 4p": 91, "C 2p": 6, "H 1s": 2, "the rest": 1}, "shares_within_0.3_eV_of_the_conduction_band_bottom_percent": {"C 2p": 37, "Br 4p": 34, "H 1s": 7, "the rest": 22}, "shares_of_the_highest_filled_state_percent": {"Br 4p": 92, "C 2p": 5, "H 1s": 2, "the rest": 1}, "shares_of_the_lowest_empty_state_percent": {"C 2p": 37, "Br 4p": 32, "H 1s": 7, "the rest": 24}}, "ground_state": {"method": "r²SCAN+rVV10", "program": "our DFT code", "energy_above_hull_meV_per_atom": 74, "magnetic_order": "none"}, "notes_on_the_results": {"notes": ["Part of C 2p lies far down, among the s bands, which pull its lower mark down to −11.1 eV, and can pull its centre too, which comes out at −4.93 eV, so neither is given as a value."]}, "run_times": {"this_property": ["Our DFT code, r²SCAN+rVV10 single point with density of states (72 atoms, 3×3×3 k-mesh, 294-point k-mesh for the density of states): 5.6 min on 16 vCPUs (Intel Xeon)."]}}